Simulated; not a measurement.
{"formula": "Zr4CuSb7", "space_group": "P4bm", "property": "orbital make-up of the electronic states", "method": {"name": "r²SCAN, with Löwdin's projections of the states", "program": "our DFT code", "known_error": "In our tests on 61 crystals, our DFT code and VASP agreed within 0.05 eV on a centre and 1 point on a share nine times in ten, but another choice of orbitals often changes a share by 10 to 60% of itself, and typically moves a centre by 0.1 eV, or by 0.3 for an early metal's d and 0.7 for a metal's p."}, "notes": ["Our DFT code projects the states on free atoms' orbitals, made orthogonal by Löwdin's method, and our own script averages over energy, so counts and shares are approximate.", "A shell's centre is the mean energy of the middle 80% of its filled states, over all its element's atoms, and its marks are the means around their 10% and 90% points. Its count includes its share of the bonds, so a formally empty shell has one too.", "Energies are from the Fermi level, and states are counted down to −12 eV, or −17 for Zr 4d, Sb 5s and Sb 5p. A shell may have gaps between its marks, so its centre is a mean and needn't be a level. Weight in a distant band can pull a mark far out, and the centre too.", "Densities of states are of both spins, and are converged to about 5%, except beside narrow peaks and in dips. Those at the Fermi level are averaged over about 0.1 eV, so beside a steep edge they take in its tail.", "The rest of the states lies in shells that aren't named, such as most elements' outer s, or in no orbital, as between the atoms. Most metals' empty p shells aren't projected on, so their neighbours' counts and shares take in part of that weight.", "These states are calculated without spin–orbit coupling, which would split Sb 5p."], "structure": {"cell": {"a": 11.226, "c": 8.772}, "sites": [["Zr", "2a", 0, 0, 0], ["Zr", "2b", 0.5, 0, 0.0179], ["Zr", "4c", 0.2458, 0.7458, 0.008], ["Zr", "8d", 0.0046, 0.7507, 0.4804], ["Cu", "4c", 0.3743, 0.8743, 0.7408], ["Sb", "2a", 0, 0, 0.3541], ["Sb", "2b", 0.5, 0, 0.3676], ["Sb", "4c", 0.1075, 0.6075, 0.7427], ["Sb", "4c", 0.2529, 0.7529, 0.3592], ["Sb", "8d", 0.0032, 0.249, 0.1273], ["Sb", "8d", 0.1249, 0.1429, 0.7434]], "relaxed_in": "r²SCAN", "starting_structure": "a calculated one from the Materials Project"}, "values": {"filled_shells": {"Zr 4d": {"electrons_per_atom": 3.2, "centre_eV": -2.2, "lower_mark_eV": -6.7, "upper_mark_eV": -0.5}, "Cu 3d": {"electrons_per_atom": 9.7, "centre_eV": -3.41, "lower_mark_eV": -4.3, "upper_mark_eV": -2.4}, "Sb 5s": {"electrons_per_atom": 1.6, "centre_eV": -9.53, "lower_mark_eV": -11.5, "upper_mark_eV": -5.9}, "Sb 5p": {"electrons_per_atom": 3.5, "centre_eV": -3.03, "lower_mark_eV": -6.2, "upper_mark_eV": -1.1}}, "states_at_the_fermi_level_per_eV_per_atom": 0.42, "mean_states_per_eV_per_atom_in_ranges_from_the_fermi_level": {"−1.5 to 0 eV": 0.55, "−0.3 to 0 eV": 0.38, "0 to 0.3 eV": 0.44, "0 to 1.5 eV": 0.36}, "shares_at_the_fermi_level_percent": {"Zr 4d": 59, "Sb 5p": 27, "Sb 5s": 2, "Cu 3d": 2, "the rest": 10}, "states_at_the_fermi_level_per_eV_per_atom_of_its_element": {"Zr 4d": 0.75, "Cu 3d": 0.09, "Sb 5s": 0.016, "Sb 5p": 0.19}}, "ground_state": {"method": "r²SCAN", "program": "our DFT code", "energy_above_hull_meV_per_atom": 0, "magnetic_order": "none"}, "notes_on_the_results": {"notes": ["Within 1.5 eV of the Fermi level the density of states, per eV and atom and averaged over about 0.1 eV, is highest (1.04) at the lower end of that range. Within 1.5 eV of the Fermi level it is lowest (0.27) at +1.40 eV."]}, "run_times": {"this_property": ["Our DFT code, r²SCAN single point with density of states (48 atoms, 4×4×4 k-mesh, 288-point k-mesh for the density of states): 15 min on 16 vCPUs (AMD EPYC)."]}}